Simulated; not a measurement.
{"formula": "V12ZnGe3", "space_group": "Pmmm", "property": "electric field gradients and quadrupole couplings", "method": {"name": "r²SCAN", "program": "dft", "known_error": "In our tests on 74 crystals, none a known magnet or with a U, 83 quadrupole couplings lay typically 10% from the measured ones, but small ones can be far off, and in four salts with nearly degenerate d orbitals Fe's Mössbauer splittings were mostly 1.6 to 3 times too large."}, "notes": ["The gradients are for atoms at rest. Vzz is the tensor's principal value of largest size. A coupling is the size of eQVzz/h, for the isotope's tabulated quadrupole moment Q (Stone, IAEA, INDC(NDS)-0833, 2021). A site's number counts its element's sites in the structure's order.", "The gradients are those of the magnetic state, whose order, uneven filling of the orbitals or slight distortion can give a site a gradient or an asymmetry that the structure's symmetry forbids. Where it makes a site's atoms differ, the largest is given. An NQR line leaves out the hyperfine field of that order, which would split it.", "The remaining notes are on the crystal's structure and ground state.", "r²SCAN can give a metal moments that are too large, or that the real one lacks, and can choose the wrong order."], "caution": "Some of these results are doubtful; see the notes after them.", "structure": {"cell": {"a": 4.751, "b": 4.758, "c": 9.535}, "sites": [["V", "2i", 0.2494, 0, 0], ["V", "2j", 0.252, 0, 0.5], ["V", "2r", 0, 0.5, 0.1244], ["V", "2r", 0, 0.5, 0.372], ["V", "4v", 0.5, 0.2493, 0.2537], ["Zn", "1f", 0.5, 0.5, 0], ["Ge", "1h", 0.5, 0.5, 0.5], ["Ge", "2q", 0, 0, 0.2529]], "relaxed_in": "r²SCAN", "starting_structure": "a calculated one from the Alexandria database"}, "values": {"sites": {"V1": {"Vzz_1e21_V_per_m2": -1.67, "asymmetry": 0.55, "Vzz_axis": "along b", "isotope": "51V", "quadrupole_coupling_size_MHz": 2.1, "highest_NQR_line_MHz": 0.437}, "V2": {"Vzz_1e21_V_per_m2": 0.84, "asymmetry": 0.62, "Vzz_axis": "towards a neighbouring V", "isotope": "51V", "quadrupole_coupling_size_MHz": 1.05, "highest_NQR_line_MHz": 0.217}, "V3": {"Vzz_1e21_V_per_m2": -1.44, "asymmetry": 0.56, "Vzz_axis": "at 74° to its shortest bond (to V)", "isotope": "51V", "quadrupole_coupling_size_MHz": 1.81, "highest_NQR_line_MHz": 0.374}, "V4": {"Vzz_1e21_V_per_m2": -0.38, "asymmetry": 0.01, "isotope": "51V", "quadrupole_coupling_size_MHz": 0.483, "highest_NQR_line_MHz": 0.104}, "V5": {"Vzz_1e21_V_per_m2": -0.87, "asymmetry": 0.72, "Vzz_axis": "at 78° to its shortest bond (to V)", "isotope": "51V", "quadrupole_coupling_size_MHz": 1.09, "highest_NQR_line_MHz": 0.22}, "Zn": {"Vzz_1e21_V_per_m2": 1.09, "asymmetry": 0.84, "isotope": "67Zn", "quadrupole_coupling_size_MHz": 3.21, "highest_NQR_line_MHz": 0.872}, "Ge1": {"Vzz_1e21_V_per_m2": 1.12, "asymmetry": 0.82, "isotope": "73Ge", "quadrupole_coupling_size_MHz": 5.32, "highest_NQR_line_MHz": 0.835}, "Ge2": {"Vzz_1e21_V_per_m2": 0.63, "asymmetry": 0.57, "isotope": "73Ge", "quadrupole_coupling_size_MHz": 3.01, "highest_NQR_line_MHz": 0.488}}}, "ground_state": {"method": "r²SCAN", "program": "dft", "energy_above_hull_meV_per_atom": 19, "magnetic_order": "antiferromagnetic"}, "notes_on_the_results": {"notes": ["By Löwdin's projections, V1's d orbitals hold 4.05 electrons, and dxy + dx²−y² − (dxz + dyz)/2 − dz² is +0.06, with z along the axis of Vzz; V3's d orbitals hold 4.05 electrons, and dxy + dx²−y² − (dxz + dyz)/2 − dz² is +0.04, with z along the axis of Vzz; V5's d orbitals hold 4.05 electrons, and dxy + dx²−y² − (dxz + dyz)/2 − dz² is +0.05, with z along the axis of Vzz. These counts move charge from anions to cations, so they compare only between sites with like neighbours, and to about 0.03 electron. A positive imbalance makes Vzz more positive, but uneven p orbitals, which aren't counted, often outweigh it.", "At Zn, Ge1 and Ge2, a coarser mesh of k-points may change the gradient by up to a quarter, or by 0.04 × 10²¹ V/m² where it is small.", "Where the asymmetry is near 1, Vzz's sign and axis say little.", "The remaining notes are on the crystal's structure and ground state.", "In its magnetic order, a distortion shifts atoms by up to 0.07 Å, which is averaged out in the structure that is given."]}, "run_times": {"this_property": ["r²SCAN single point with electric field gradients, 2 runs (16 atoms, spin-polarised): 3.6 min (448 k-points) and 5.3 min (900 k-points) on 16 vCPUs (AMD EPYC).", "r²SCAN single point (16 atoms, 448 k-points, spin-polarised): 3.5 min on 16 vCPUs (AMD EPYC).", "Together these used 3.3 vCPU-hours."]}}